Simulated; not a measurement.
{"material": "amorphous SiO₂/largely crystalline HfO₂ with an oxide layer of 50% Hg and 50% Ta", "family": "dipole layers between amorphous silica and largely crystalline hafnia", "design": {"dopant": "Hg", "codopant": "Ta", "share": 50}, "added_cations_1e14_per_cm2": {"Hg": 3.63, "Ta": 3.63}, "method": "Learned potentials made this structure. NEP89 quenched the two films, and PET-MAD relaxed them, and then, with every mass set to 25 u, melted the middle of the stack at 5000 K, held it at 3200 K for 4.5 ps, cooled it to 1400 K in 9 ps and then to 100 K, and relaxed it. r²SCAN at 500 eV (PAW, Γ point, dipole correction) then relaxed it for up to 12 steps, towards 0.12 eV/Å. Atoms tagged 0 stayed where the potentials put them, and those tagged 2 moved as one body. The undoped stacks' and crystalline oxides' values were calculated beforehand in the DFT code, with the same PAW files. A threshold shift is the vacuum step of a blank, which is the same stack with a layer of HfO₂, less this stack's.", "check_against_measurements": "This method missed its check: for six elements, differences between mean shifts were 0.32 V off, where 0.25 was allowed and predicting no change gives 0.44. That supports a large change's direction, and not its size. The other quantities are unchecked. No measured shift was compared for Hg.", "limits": "There is no silicon channel, gate metal or fixed charge, and the layer was put at the interface by hand. The potentials have no explicit long-range electrostatics. PET-MAD's energies favour large dipoles more than r²SCAN's do, so it probably exaggerates differences between layers. The slab's free faces can set its gap. The melt's height is fixed by an assumed volume for each oxide, which the added thickness mostly repeats.", "note": "This is one small glass. Its step scatters from glass to glass by 0.6 to 1.2 V, depending on the layer, so only the mean of many is a prediction. A state's shares are as the DFT code divides it among the atoms, and another division would give other shares.", "zero_of_the_shifts": "The blank only adds HfO₂ to HfO₂, which should shift nothing, yet its vacuum step lies 0.26 ± 0.05 V from that of the stack with no layer, for an unknown cause. So the zero of these shifts is unsure by about that much, and those from the blank were mostly more negative than the measured ones.", "left_out_of_the_mean_because": "the gap was under 0.2 eV", "r2SCAN": {"vacuum_step_hafnia_less_silica_eV": -1.194, "slab_gap_eV": 0.118, "highest_filled_state_shares": {"O": 0.84, "Si": 0.01, "Hf": 0.01, "Hg": 0.13, "Ta": 0.0}, "lowest_empty_state_shares": {"O": 0.65, "Si": 0.02, "Hf": 0.01, "Hg": 0.32, "Ta": 0.0}, "threshold_shift_V": 0.397, "largest_force_left_eV_per_angstrom": 0.185, "dopants": {"Hg": {"effective_coordination_number": 2.14, "oxygen_bond_angstrom": 2.073, "share_of_its_oxygens_on_Si": 0.67, "share_of_its_oxygens_on_Hf": 0.44}, "Ta": {"effective_coordination_number": 5.42, "oxygen_bond_angstrom": 1.968, "share_of_its_oxygens_on_Si": 0.06, "share_of_its_oxygens_on_Hf": 0.83}}, "Si_O_Si_bridges": 43, "oxygens_on_one_Si": 10, "O_O_bonds": 0}, "structure_from_the_learned_potentials": {"cell_angstrom": [10.5, 10.5, 29.0], "elements": "O Si O O Si O O O Si O O O Si Si O O Si O O Si Si Si O O O O O O O Si Si O O Si O Si Si O Si O O O O O O O Si O O Si O Si O Si O Si O O O Si O O O Si O O Si Si O O O O O O Hf O O Hf O Hf O Hf O O Hf O O O O O O Hf O O Hf Hf O O Hf O Hf O O O O O O Hf Hf Hf O Hf O Hf Hf O Hf O O O O Hf O O O Hf Hf O O Hf O O O Hf O O Hf O O O Hf O O O O Hg Ta O Ta O O O O Hg O O O O O Ta O O Hg O Ta Hg", "tags": "1110100111100111100000000110110111001101000010001111101001101001000010112221222212112121221121211111221121111122211211221122122112221211122212211111111111111111111111", "positions_angstrom": [[10.084, 7.787, 13.137], [9.529, 9.082, 12.237], [5.943, 6.154, 9.006], [5.727, 4.44, 7.176], [2.514, 8.471, 10.106], [9.86, 3.636, 5.777], [4.069, 10.345, 7.515], [7.261, 7.997, 10.23], [7.678, 1.001, 14.886], [7.013, 3.959, 9.618], [5.634, 7.793, 12.449], [3.89, 1.062, 5.173], [5.192, 7.603, 5.961], [5.82, 1.16, 10.942], [0.891, 4.71, 9.881], [3.256, 5.659, 8.9], [1.643, 5.929, 9.122], [2.062, 2.992, 5.525], [9.553, 6.292, 5.935], [6.739, 4.906, 8.334], [4.602, 10.347, 5.97], [10.162, 10.208, 6.403], [0.714, 2.523, 7.713], [4.682, 3.587, 5.089], [3.867, 2.398, 7.431], [7.931, 9.076, 12.506], [1.288, 3.129, 12.05], [0.279, 1.008, 5.605], [8.911, 2.247, 9.019], [8.474, 8.599, 9.322], [3.622, 2.554, 5.812], [1.902, 9.465, 8.949], [4.63, 1.728, 11.848], [6.646, 8.692, 11.608], [6.201, 0.14, 6.138], [4.479, 6.776, 8.804], [10.34, 6.278, 13.727], [0.6, 1.165, 10.085], [4.22, 1.172, 8.457], [3.056, 1.233, 9.567], [7.399, 4.626, 5.201], [4.439, 8.884, 5.263], [8.222, 4.952, 7.648], [5.248, 6.187, 5.166], [5.571, 1.361, 9.294], [1.017, 6.368, 7.642], [5.783, 4.693, 5.584], [9.318, 7.638, 8.27], [0.162, 5.484, 12.346], [0.311, 4.223, 11.371], [2.386, 9.664, 11.241], [1.91, 0.22, 10.04], [10.392, 10.362, 12.611], [8.778, 4.847, 6.101], [5.935, 10.073, 11.15], [7.301, 9.563, 6.64], [8.658, 9.953, 5.862], [7.296, 0.845, 16.493], [1.578, 7.164, 10.192], [10.303, 7.266, 7.026], [7.285, 1.892, 11.145], [10.142, 0.188, 7.957], [4.367, 7.405, 7.331], [8.121, 2.945, 10.26], [7.586, 9.566, 8.243], [0.325, 8.695, 6.372], [10.347, 1.604, 8.724], [0.586, 2.57, 6.097], [9.279, 3.659, 11.138], [6.732, 8.081, 6.238], [9.55, 9.01, 10.51], [4.047, 7.931, 9.869], [8.709, 9.553, 21.897], [5.21, 6.83, 22.096], [1.711, 8.304, 23.482], [10.362, 3.065, 19.906], [3.452, 1.908, 23.906], [10.456, 0.468, 22.376], [5.203, 4.301, 21.9], [10.457, 5.717, 22.383], [5.0, 5.525, 18.422], [5.212, 8.304, 23.486], [5.168, 0.436, 18.329], [8.675, 10.424, 18.502], [6.958, 0.466, 22.383], [1.978, 7.979, 18.294], [6.956, 1.906, 23.911], [10.227, 5.151, 17.174], [10.46, 9.599, 23.849], [1.708, 6.83, 22.094], [6.726, 8.11, 19.834], [0.026, 1.504, 18.488], [1.706, 1.58, 22.09], [7.448, 8.467, 17.157], [8.704, 3.053, 23.487], [0.146, 6.862, 18.29], [3.508, 3.032, 19.739], [7.589, 5.043, 17.726], [1.555, 4.665, 16.113], [5.467, 3.017, 17.898], [1.704, 3.052, 23.483], [6.963, 9.6, 23.859], [7.063, 2.898, 19.911], [10.132, 8.233, 16.857], [3.459, 7.16, 23.906], [3.37, 5.54, 20.307], [3.467, 0.226, 20.27], [3.396, 1.579, 18.208], [1.718, 9.477, 19.804], [7.015, 1.422, 18.442], [10.456, 1.905, 23.907], [3.458, 5.717, 22.381], [8.709, 6.83, 22.095], [5.341, 4.048, 19.803], [1.639, 4.115, 19.701], [8.707, 1.583, 22.094], [8.629, 4.263, 19.495], [3.678, 4.549, 15.911], [3.462, 9.602, 23.857], [10.461, 7.158, 23.91], [0.112, 0.349, 20.249], [8.575, 8.962, 19.901], [5.215, 9.551, 21.901], [5.208, 1.579, 22.097], [1.813, 0.324, 18.324], [8.711, 8.304, 23.484], [6.957, 5.715, 22.384], [0.046, 5.538, 20.075], [6.938, 5.398, 20.27], [3.457, 0.466, 22.38], [6.947, 4.348, 23.86], [1.714, 9.551, 21.896], [1.578, 2.875, 18.029], [5.204, 3.054, 23.485], [6.904, 0.163, 20.239], [0.011, 8.306, 19.877], [5.151, 9.487, 19.774], [8.698, 4.303, 21.902], [6.961, 7.156, 23.911], [1.704, 4.301, 21.9], [8.835, 4.081, 15.84], [10.449, 4.348, 23.857], [3.453, 4.351, 23.858], [3.464, 8.175, 20.282], [6.733, 3.855, 15.46], [4.755, 1.311, 14.973], [9.009, 9.693, 16.577], [8.667, 7.039, 18.864], [6.827, 6.962, 18.05], [2.048, 5.54, 18.131], [8.562, 10.1, 14.795], [5.986, 6.4, 16.332], [0.31, 3.398, 15.345], [0.066, 1.778, 13.489], [10.233, 0.597, 16.692], [1.121, 6.076, 14.773], [8.636, 2.294, 14.688], [9.095, 5.544, 14.524], [6.393, 0.954, 13.927], [3.474, 6.89, 18.877], [4.898, 8.006, 18.216], [8.751, 2.699, 17.965], [4.731, 5.986, 12.292], [3.324, 1.67, 16.26], [5.454, 4.604, 16.55], [3.754, 3.635, 11.985]]}, "structure_after_r2SCAN": {"cell_angstrom": [10.5, 10.5, 29.0], "elements": "O Si O O Si O O O Si O O O Si Si O O Si O O Si Si Si O O O O O O O Si Si O O Si O Si Si O Si O O O O O O O Si O O Si O Si O Si O Si O O O Si O O O Si O O Si Si O O O O O O Hf O O Hf O Hf O Hf O O Hf O O O O O O Hf O O Hf Hf O O Hf O Hf O O O O O O Hf Hf Hf O Hf O Hf Hf O Hf O O O O Hf O O O Hf Hf O O Hf O O O Hf O O Hf O O O Hf O O O O Hg Ta O Ta O O O O Hg O O O O O Ta O O Hg O Ta Hg", "tags": "1110100111100111100000000110110111001101000010001111101001101001000010112221222212112121221121211111221121111122211211221122122112221211122212211111111111111111111111", "positions_angstrom": [[10.118, 8.161, 12.896], [9.469, 9.412, 12.073], [5.94, 6.149, 9.026], [5.727, 4.44, 7.176], [2.511, 8.478, 10.091], [9.86, 3.636, 5.777], [4.069, 10.345, 7.515], [7.3, 8.022, 10.194], [7.296, 1.538, 14.39], [7.016, 3.968, 9.634], [5.71, 7.746, 12.356], [3.89, 1.062, 5.173], [5.192, 7.603, 5.961], [5.863, 1.216, 10.82], [0.861, 4.729, 9.789], [3.265, 5.649, 8.922], [1.652, 5.95, 9.086], [2.062, 2.992, 5.525], [9.553, 6.292, 5.935], [6.739, 4.906, 8.334], [4.602, 10.347, 5.97], [10.162, 10.208, 6.403], [0.714, 2.523, 7.713], [4.682, 3.587, 5.089], [3.867, 2.398, 7.431], [7.873, 9.293, 12.348], [1.312, 3.495, 12.096], [0.279, 1.008, 5.605], [8.918, 2.262, 9.0], [8.496, 8.649, 9.272], [3.622, 2.554, 5.812], [1.919, 9.474, 8.923], [4.668, 2.032, 11.551], [6.62, 8.761, 11.493], [6.201, 0.14, 6.138], [4.479, 6.776, 8.804], [10.197, 6.631, 13.432], [0.647, 1.219, 10.072], [4.22, 1.172, 8.457], [3.104, 1.21, 9.611], [7.399, 4.626, 5.201], [4.439, 8.884, 5.263], [8.222, 4.952, 7.648], [5.248, 6.187, 5.166], [5.634, 1.362, 9.188], [1.017, 6.368, 7.642], [5.783, 4.693, 5.584], [9.318, 7.638, 8.27], [-0.02, 5.784, 12.066], [0.23, 4.426, 11.28], [2.335, 9.665, 11.232], [1.911, 0.219, 10.013], [10.258, 10.769, 12.467], [8.778, 4.847, 6.101], [5.793, 10.119, 11.091], [7.301, 9.563, 6.64], [8.658, 9.953, 5.862], [6.955, 1.413, 15.975], [1.578, 7.173, 10.167], [10.303, 7.266, 7.026], [7.344, 1.851, 11.096], [10.142, 0.188, 7.957], [4.367, 7.405, 7.331], [8.143, 2.96, 10.234], [7.586, 9.566, 8.243], [0.325, 8.695, 6.372], [10.347, 1.604, 8.724], [0.586, 2.57, 6.097], [9.296, 3.67, 11.128], [6.732, 8.081, 6.238], [9.535, 9.262, 10.393], [4.047, 7.937, 9.873], [8.404, 10.25, 21.244], [4.905, 7.528, 21.443], [1.406, 9.002, 22.829], [10.051, 3.69, 19.256], [3.147, 2.606, 23.253], [10.152, 1.165, 21.723], [4.898, 4.998, 21.246], [10.152, 6.414, 21.73], [4.674, 6.131, 17.796], [4.907, 9.001, 22.834], [4.858, 1.04, 17.688], [8.421, 11.031, 17.902], [6.653, 1.164, 21.73], [1.661, 8.578, 17.638], [6.651, 2.603, 23.258], [9.89, 5.555, 16.736], [10.155, 10.297, 23.196], [1.403, 7.527, 21.441], [6.447, 8.737, 19.238], [-0.298, 2.094, 17.876], [1.402, 2.278, 21.437], [7.149, 9.05, 16.627], [8.399, 3.75, 22.834], [-0.148, 7.418, 17.619], [3.204, 3.687, 19.153], [7.209, 5.562, 17.088], [1.35, 4.906, 15.741], [5.147, 3.602, 17.305], [1.399, 3.75, 22.83], [6.658, 10.297, 23.206], [6.794, 3.579, 19.29], [9.797, 8.752, 16.18], [3.155, 7.858, 23.253], [3.042, 6.216, 19.661], [3.166, 0.898, 19.586], [3.115, 2.184, 17.74], [1.397, 10.088, 19.163], [6.705, 2.057, 17.885], [10.152, 2.603, 23.254], [3.153, 6.414, 21.728], [8.404, 7.528, 21.442], [5.067, 4.689, 19.2], [1.323, 4.762, 19.131], [8.402, 2.281, 21.441], [8.379, 4.945, 18.849], [3.408, 5.053, 15.335], [3.157, 10.3, 23.204], [10.156, 7.855, 23.257], [-0.2, 0.97, 19.605], [8.288, 9.554, 19.31], [4.91, 10.248, 21.248], [4.903, 2.277, 21.444], [1.497, 0.952, 17.702], [8.406, 9.001, 22.831], [6.652, 6.413, 21.731], [-0.229, 6.185, 19.464], [6.612, 6.102, 19.562], [3.152, 1.164, 21.727], [6.643, 5.046, 23.208], [1.409, 10.249, 21.243], [1.295, 3.495, 17.438], [4.899, 3.752, 22.832], [6.594, 0.812, 19.588], [-0.303, 8.912, 19.17], [4.859, 10.099, 19.14], [8.394, 5.0, 21.25], [6.657, 7.854, 23.258], [1.4, 4.999, 21.247], [8.471, 4.554, 15.391], [10.145, 5.046, 23.204], [3.148, 5.049, 23.204], [3.152, 8.842, 19.618], [6.398, 4.435, 14.795], [4.353, 1.805, 14.582], [8.663, 10.212, 16.039], [8.372, 7.517, 18.229], [6.51, 7.501, 17.503], [1.755, 6.119, 17.5], [8.224, 10.684, 14.276], [5.698, 6.993, 15.74], [-0.036, 3.717, 14.882], [-0.107, 1.931, 13.694], [9.937, 1.146, 16.052], [0.93, 6.382, 14.474], [8.208, 2.842, 14.11], [8.852, 6.03, 14.131], [5.965, 1.332, 13.532], [3.159, 7.524, 18.229], [4.625, 8.602, 17.602], [8.438, 3.283, 17.313], [4.856, 5.901, 12.201], [2.866, 2.36, 15.716], [5.182, 5.19, 15.957], [3.391, 3.619, 11.767]]}, "run_times": ["melt and quench of 2 cells with the learned potential PET-MAD, 64 runs (166 atoms): 2,967 to 5,848 s each on 4 vCPUs (AMD EPYC, Intel Xeon).", "r²SCAN relaxation, 120 runs (166 atoms): 178 to 1,209 s each on 16 vCPUs (AMD EPYC, Intel Xeon).", "HSE06 single point, 3 runs (166 atoms): 631 to 930 s each on 16 vCPUs (AMD EPYC, Intel Xeon)."]}